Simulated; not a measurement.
{"formula": "Ca2Ir3O8", "space_group": "R-3m", "property": "orbital make-up of the electronic states", "method": {"name": "r²SCAN, with Löwdin's projections of the states", "program": "our DFT code", "known_error": "In our tests on 61 crystals, our DFT code and VASP agreed within 0.05 eV on a centre and 1 point on a share nine times in ten, but another choice of orbitals often changes a share by 10 to 60% of itself, and typically moves a centre by 0.1 eV, or by 0.3 for an early metal's d and 0.7 for a metal's p."}, "notes": ["Our DFT code projects the states on free atoms' orbitals, made orthogonal by Löwdin's method, and our own script averages over energy, so counts and shares are approximate.", "A shell's centre is the mean energy of the middle 80% of its filled states, over all its element's atoms, and its marks are the means around their 10% and 90% points. Its count includes its share of the bonds, so a formally empty shell has one too.", "What a shell has below the lowest energy that is counted, as in the 2s bands of N, O and F, is left out, so its count can be short.", "Energies are from the Fermi level, and states are counted down to −12 eV. A shell may have gaps between its marks, so its centre is a mean and needn't be a level. Weight in a distant band can pull a mark far out, and the centre too.", "Densities of states are of both spins, and are converged to about 5%, except beside narrow peaks and in dips. Those at the Fermi level are averaged over about 0.1 eV, so beside a steep edge they take in its tail.", "The rest of the states lies in shells that aren't named, such as most elements' outer s, or in no orbital, as between the atoms. Most metals' empty p shells aren't projected on, so their neighbours' counts and shares take in part of that weight.", "The empty d shell of Ca is projected on for the shares, and not for the counts.", "The d shell of Ca is wide enough to take in part of the neighbours' states, so its weight at the Fermi level can be too high.", "These states are calculated without spin–orbit coupling, which would split Ir 5d.", "The remaining notes are on the crystal's structure and ground state.", "Without a U, r²SCAN can turn an insulating oxide or halide with moments into a metal.", "r²SCAN can give a metal moments that are too large, or that the real one lacks, and can choose the wrong order."], "values": {"filled_shells": {"Ir 5d": {"electrons_per_atom": 6.8, "centre_eV": -3.24, "lower_mark_eV": -7.2, "upper_mark_eV": -0.4}, "O 2p": {"electrons_per_atom": 5.0, "centre_eV": -4.57, "lower_mark_eV": -7.1, "upper_mark_eV": -1.7}}, "states_at_the_fermi_level_per_eV_per_atom": 0.23, "mean_states_per_eV_per_atom_in_ranges_from_the_fermi_level": {"−1.5 to 0 eV": 0.72, "−0.3 to 0 eV": 0.44, "0 to 0.3 eV": 0.34, "0 to 1.5 eV": 0.15}, "shares_at_the_fermi_level_percent": {"Ir 5d": 58, "O 2p": 35, "Ca 3d": 1, "the rest": 6}, "states_at_the_fermi_level_per_eV_per_atom_of_its_element": {"Ca 3d": 0.014, "Ir 5d": 0.58, "O 2p": 0.13}}, "structure": {"cell": {"a": 6.268, "c": 14.942}, "sites": [["Ca", "6c", 0, 0, 0.354], ["Ir", "9d", 0.5, 0, 0.5], ["O", "6c", 0, 0, 0.1054], ["O", "18h", 0.1488, 0.8512, 0.235]], "relaxed_in": "r²SCAN", "starting_structure": "a calculated one, made by putting other elements into a structure from the Materials Project or the Crystallography Open Database and relaxing it with the learned potential PET-OMat"}, "ground_state": {"method": "r²SCAN", "program": "our DFT code", "energy_above_hull_meV_per_atom": 56, "magnetic_order": "ferromagnetic"}, "notes_on_the_results": {"notes": ["Within 1.5 eV of the Fermi level the density of states, per eV and atom and averaged over about 0.1 eV, is highest (1.08) at −0.70 eV. It stays above half of that from −1.23 to −0.18 eV. Within 1.5 eV of the Fermi level it is lowest (0.000) at the upper end of that range.", "The remaining notes are on the crystal's structure and ground state.", "Spin–orbit coupling takes the ground state's density of states at the Fermi level from 0.23 to 0.43 per eV per atom."]}, "run_times": {"this_property": ["Our DFT code, r²SCAN single point with density of states, 2 runs (13 atoms, 7×7×7 k-mesh, 13×13×13 k-mesh for the density of states, spin-polarised): 30 to 34 s each on 16 vCPUs (AMD EPYC).", "Of these, the runs added for the analysis of the shells (methods run: r²SCAN) used 9.1 vCPU-minutes.", "Of these, the runs added for the analysis of the Fermi level (methods run: r²SCAN) used 8.0 vCPU-minutes.", "A calculation may also rest on runs that weren't added for it."]}}